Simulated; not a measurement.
{"formula": "MgZnSe2", "space_group": "P3m1", "property": "point defect", "of": {"defect": "interstitial Se"}, "method": {"name": "HSE06 supercell at one k-point, with the atoms held where r²SCAN+rVV10 left them after a search in PBEsol, and corrected for its size", "program": "VASP 6.6.1, with our DFT code for the band gap and the permittivities, and pydefect 0.10.1 for the correction"}, "notes": ["Charges from +2 to −2 were calculated, in a supercell of 48 atoms whose images lie 10.6 Å apart. There, at one mean-value k-point, away from Γ, VASP relaxed 18 defect structures with PBEsol, and then, with r²SCAN+rVV10, the best at each charge that the defect held. A relaxation stops, often at its first step in the second functional, once it is predicted to gain under 4 meV more in the first or 8 meV in the second, and that gain is counted. One that runs out of steps may have up to 50 meV left. The size correction (after Kumagai and Oba) uses a static permittivity of 8.0 to 8.1 by axis.", "VASP then ran HSE06 on six of the defect's structures and on the perfect cell, with the atoms held. Those are the states that were stable in r²SCAN or might become so, and the hybrid hasn't tested any other charge. The valence-band top is the perfect cell's highest level, moved by r²SCAN's step from its k-point to the true top, and the gap of 2.8 eV is HSE06's by our DFT code.", "Each charge's spin was chosen at a k-point that splits degenerate levels, and in PBEsol unless another came close there, so a higher one may be the true one. Only its likeliest places were calculated, so a lower one may have been missed. Only the nearest neighbours are listed, so longer bonds may be left out.", "The remaining notes are on the crystal's structure and ground state.", "The gap in r²SCAN+rVV10 is typically 20 to 30% too narrow, by our tests."], "caution": "Some of these results are doubtful; see the notes after them.", "values": {"host_band_gap_eV": 2.77, "stable_charges": [2, 1, 0, -2], "transition_levels": [{"charges": "+2/+1", "above_valence_band_eV": 0.43, "below_conduction_band_eV": 2.35}, {"charges": "+1/0", "above_valence_band_eV": 0.53, "below_conduction_band_eV": 2.24}, {"charges": "0/-2", "above_valence_band_eV": 2.68, "below_conduction_band_eV": 0.09}]}, "structure": {"cell": {"a": 4.086, "c": 6.706}, "sites": [["Mg", "1a", 0, 0, 0], ["Zn", "1b", "1/3", "2/3", 0.4989], ["Se", "1a", 0, 0, 0.6157], ["Se", "1b", "1/3", "2/3", 0.1341]], "relaxed_in": "r²SCAN+rVV10", "starting_structure": "a calculated one from the Open Quantum Materials Database"}, "ground_state": {"method": "r²SCAN+rVV10", "program": "our DFT code", "energy_above_hull_meV_per_atom": 33, "magnetic_order": "none"}, "notes_on_the_results": {"notes": ["As the Fermi level rises through the gap, the defect's charge goes from +2 to +1, then 0, then −2. (+2/+1) lies 0.43 eV above the valence-band top and 2.35 eV below the conduction-band bottom. (+1/0) lies 0.53 eV above the valence-band top and 2.24 eV below the conduction-band bottom. (0/−2) lies 2.68 eV above the valence-band top and 0.09 eV below the conduction-band bottom. It takes more than one electron at once (negative U), and there the charge −1 lies 0.23 eV higher.", "Counting from the valence-band top, the study from r²SCAN+rVV10's energies, in the same gap, has (+2/+1) at 0.23 eV; (+1/0) at 0.56 eV; (0/−2) at 2.60 eV.", "At a charge of −2, it has 3 Mg at 2.60 to 2.64 Å, 3 Zn at 2.60 to 2.76 Å and 3 Se at 3.06 to 3.10 Å. At a charge of 0, it has 1 Se at 2.40 Å, 2 Zn at 2.42 to 2.64 Å and 1 Mg at 2.68 Å, and one Se atom has moved 1.3 Å away from it. At a charge of +1, with one unpaired electron and 70% of the atoms' spin on two Se, it has 1 Se at 2.32 Å, 1 Zn at 2.46 Å and 1 Mg at 2.76 Å, and one Se atom has moved 1.2 Å away from it. At a charge of +2, it has 2 Se at 2.34 to 2.47 Å and 1 Zn at 2.52 Å, and one Mg atom has moved 1.3 Å away from it.", "That near the conduction-band bottom, and at so high a charge, (0/−2) may not lie in the gap at all, given the error of the correction for the cell's size.", "The charge +1 is stable by only 0.05 eV, which is within this method's error, so it may not be stable at all. HSE06 often makes so wide a gap too narrow, by a few tenths of an eV or, in the widest, by over 2 eV, so levels may lie further from one edge or both than is given, and one just inside the true gap may be missed.", "The remaining notes are on the crystal's structure and ground state.", "Another structure of this formula, one from Alexandria in space group Pna2_1, lies 9 meV per atom below the crystal."], "on_the_method": {"known_error": "This sort of defect wasn't checked systematically, but donors' levels deeper than 0.1 eV were 0.3 eV from measured ones on average, and anion vacancies' 0.5 eV."}}, "run_times": {"this_property": ["Our DFT code, r²SCAN single point, 2 runs (4 atoms): 5 s (450 k-points) and 6 s (144 k-points) on 4 vCPUs (AMD EPYC).", "Our DFT code, r²SCAN single point with band energies, 2 runs (4 atoms, 144 k-points): 4 s (bands at 4 k-points) and 6 s (bands at 82 k-points) on 4 vCPUs (AMD EPYC).", "Our DFT code, HSE06 single point (4 atoms, 144 k-points): 14 s on 16 vCPUs (AMD EPYC).", "Our DFT code, r²SCAN single point with band energies (4 atoms, 240 k-points, bands at 4 k-points): 7 s on 4 vCPUs (AMD EPYC).", "Our DFT code, r²SCAN DFPT Γ-point phonons, permittivity and Born charges with their ground state (4 atoms, 196 k-points, further k-points of its own for the field's response): 58 s on 4 vCPUs (AMD EPYC).", "pydefect, finite-size charge corrections, 30 runs: 2 to 5 s each on 4 vCPUs (AMD EPYC), summing to 74 s.", "Its runs, timed or not, include those on the perfect crystal, and the semilocal search for the defect's structures."]}}